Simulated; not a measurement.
{"material": "amorphous Si₁₄Ge₅Se₈₁", "family": "infrared chalcogenide glasses", "design": {"base": "Se", "second": "Ge", "second_percent": 5, "third": "Si", "third_percent": 14, "fourth": null, "fourth_percent": 0}, "nominal_atomic_percent": {"Ge": 5.0, "Se": 81.0, "Si": 14.0}, "method": "A learned potential (a NEP) cooled 6 melts of about 100 atoms (starting temperature 1200 K) at 0.7 K/ps, under 0.3 GPa, and another, PET-MAD, annealed them. r²SCAN+rVV10 then relaxed each glass's atoms and volume at 0 K. The melts were cooled under a load, which was chosen to bring six trial glasses near their measured densities. So fast a quench leaves more disorder than a real glass has, and the composition may really crystallise or unmix. VASP then calculated the cells in r²SCAN+rVV10 at one k-point, without spin. A cell counts as relaxed if no force is over 0.15 eV/Å. A learned potential proposes how the ions follow a strain or a field, and directions in which it slides are pinned. That can leave one cell's modulus a fifth too high. The moduli are Voigt's averages, an upper bound. Neighbours are counted within 0.4 Å of the sum of their covalent radii but not across four-membered rings, and their means are over the atoms. The mean bond length averages each kind of bond's median. The formation energy is from the elements' crystals and molecules, whose runs had their own cutoff and k-meshes, with no correction. The electrons' responses are plain r²SCAN's. The spectrum is of independent electrons on a finer mesh, with the empty bands raised by HSE06's shift. Tauc's line is fitted where α is 100,000 to 400,000 per cm. The index is at 1550 nm, from that spectrum alone. The index leaves out the defects' absorption, below the Tauc gap or under 0.25 eV in r²SCAN. A nearly gapless cell's index can be a fifth from the others'.", "check_against_measurements": {"summary": "Against measurements on chalcogenide films and glasses, this method's mean error, and its root-mean-square error in a change, were: density 3% low and 4% (32 cases, and 1 with no value); Young's modulus 14% low and 20% (32 cases); index 7% high and 11% (18 cases); dielectric constant κ 4% high and 24% (8 cases, and 2 with no value); Tauc gap 22% low and 29% (27 cases). Over amorphous materials of all sorts, they were 1% high and 2% for 50 bond lengths, and 1% high and 13% for 53 coordination numbers. Between like materials the Tauc gap did no better than predicting no change. There were too few cases to judge dielectric constant κ. No formation energy or thermal conductivity was compared.", "properties": {"density": {"bar": "met", "least_change_taken_as_resolved": "10%"}, "Young's modulus": {"bar": "missed, with an error in a change of 20%, against a bar of 13% and 44% for predicting no change", "least_change_taken_as_resolved": "22%"}, "refractive index": {"bar": "missed, with an error in a change of 11%, against a bar of 3.5% and 22% for predicting no change", "least_change_taken_as_resolved": "13%"}, "mean bond length": {"bar": "missed, with an error in a change of 2.7% among films, against a bar of 2% and 22% for predicting no change", "least_change_taken_as_resolved": "4%"}, "mean coordination number": {"bar": "missed, with an error in a change of 13% (15% among films), against a bar of 10% and 69% for predicting no change", "least_change_taken_as_resolved": "17%"}}, "failed": {"Tauc gap, between like materials": "an error in a change of 29%, against a bar of 9% and 24% for predicting no change"}}, "remarks": ["Tauc's line is fitted to the cells' mean r²SCAN spectrum of independent electrons, raised by that much, where α is 100,000 to 400,000 cm⁻¹."], "density_g_per_cm3": {"mean": 3.857, "standard_error": 0.033, "cells": 6}, "youngs_modulus_gpa": {"mean": 12.105, "standard_error": 0.716, "cells": 6}, "refractive_index": {"mean": 2.35, "standard_error": 0.036, "cells": 4}, "static_dielectric_constant": {"mean": 6.813, "standard_error": 0.269, "cells": 4}, "tauc_gap_ev": {"mean": 1.746, "standard_error": 0.072, "cells": 4}, "mean_coordination": {"mean": 2.38, "standard_error": 0.0, "cells": 6}, "mean_bond_length_angstrom": {"mean": 2.33, "standard_error": 0.0, "cells": 6}, "formation_energy_ev_per_atom": {"mean": -0.17, "standard_error": 0.002, "cells": 6}, "reuss_lower_bound_on_youngs_modulus_gpa": 9.79, "neighbours": {"Ge": {"Se": {"number": 4.0, "median_distance_angstrom": 2.387}}, "Se": {"Ge": {"number": 0.247, "median_distance_angstrom": 2.387}, "Se": {"number": 1.062, "median_distance_angstrom": 2.358}, "Si": {"number": 0.691, "median_distance_angstrom": 2.288}}, "Si": {"Se": {"number": 4.0, "median_distance_angstrom": 2.288}}}, "spectrum": {"note": "Near and below the gap it includes the defect states that so fast a quench leaves.", "photon_energy_ev": [0.7, 1.2, 1.7, 2.2, 2.7, 3.2, 3.7, 4.2, 4.7], "epsilon_2": [0.0, 0.0, 0.03, 0.642, 2.274, 3.839, 4.968, 5.307, 5.118]}, "notes_on_the_results": {"remarks": ["HSE06's highest filled and lowest empty levels at Γ, which may be a defect's, lie 2.08, 2.17, 2.25, 1.73 eV apart in the cells. It puts the six levels on each side of the gap 0.65 eV further apart, on average, than r²SCAN does.", "The cells' own indices are 2.370, 2.367, 2.243, 2.414, and those cells' mean density is 3.838 g/cm³."]}, "run_times": ["melt and quench on a learned NEP in LAMMPS, and an anneal on PET-MAD-S 1.6, 6 runs (100 atoms): 1,259 to 1,301 s each on 4 vCPUs (AMD EPYC).", "r²SCAN+rVV10 relaxation in VASP, 6 runs (100 atoms): 382 to 1,409 s each on 16 vCPUs (AMD EPYC, Intel Xeon).", "r²SCAN response to a field in VASP, 4 runs (100 atoms): 1,431 to 2,053 s each on 16 vCPUs (AMD EPYC, Intel Xeon).", "r²SCAN+rVV10 force constants in VASP, 4 runs (100 atoms): 406 to 841 s each on 16 vCPUs (AMD EPYC, Intel Xeon).", "r²SCAN+rVV10 elastic constants in VASP, 6 runs (100 atoms): 771 to 1,273 s each on 16 vCPUs (AMD EPYC, Intel Xeon).", "HSE06 levels in VASP, 4 runs (100 atoms): 177 to 357 s each on 16 vCPUs (AMD EPYC).", "r²SCAN optical spectrum in VASP, 4 runs (100 atoms): 474 to 854 s each on 16 vCPUs (AMD EPYC)."]}